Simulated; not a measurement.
{"material": "amorphous Pr₀.₆Ge₀.₄O₁.₇ on GaN", "family": "amorphous insulators on GaN and silicon carbide", "design": {"channel": "GaN", "host": "Pr", "guest": "Ge", "share": 0.4, "nitrogen": 0}, "what": "one periodic stack of amorphous Pr₀.₆Ge₀.₄O₁.₇ and GaN(0001), with two interfaces", "formula": "Ga120Pr24Ge16H18N120O77", "method": "Quenched from the melt with the learned potential PET-MAD, and partly relaxed in r²SCAN (our DFT code) with the channel's inner planes held. The barriers use this stack's line-up, HSE06 edges for the channel, and dielectric-dependent PBE0 edges for the vibrating glass. The channel is two mirrored halves, whose backs are capped with hydrogen and face each other across a gap.", "check_against_measurements": {"summary": "Barriers for holes were compared with 18 photoemission values from three groups, mostly of simple oxides on GaN. A change of insulator within one group's values was 0.63 eV off, against 1.03 eV for predicting no change, but among the metal oxides alone it was hardly better than predicting no change. Barriers for electrons failed the same check (1.6 eV off, no better than no change), and oxynitrides, the interface's own dipole and the other properties are unchecked.", "properties": {"barrier for holes": {"bar": "missed, with an error in a change of 0.63 eV, where 0.5 was allowed and predicting no change gives 1.03", "least_change_taken_as_resolved": "0.65 eV"}}, "failed": {"barrier for electrons": "an error in a change of 1.63 eV, against a bar of 0.50 and 1.60 for predicting no change"}}, "known_limit": "Against 12 measured cases on GaN and SiC, ten of this method's conduction edges were within about 0.8 eV, as often high as low. MgO's was about 3 eV too low, and that of an oxide of Al and Ti 1.5 eV too high. So a change in the barrier for electrons between insulators was no better than predicting none. Where our DFT code holds a lanthanide's 4f shell in the core, it uses pslibrary's PAW files with an added f projector. That projector was set by agreement with VASP, so a repeat in VASP isn't wholly independent.", "caveats": ["The learned potential treated Pr as La. DFT has Pr with its 4f shell in the core, so the edges leave out any 4f levels.", "By our own rule, a cell is partly crystallised if its cations' strongest Bragg peak is over half a perfect crystal's. Glassy ones have 0.15 to 0.4 of it, and some lie between.", "The hybrid's gaps of these glasses can miss those of real films by about 2 eV either way. Silica's is 9.9 eV against a measured 8.9 (Afanas'ev and Stesmans, 2000), and MgO's barriers on GaN are 2.3 eV for holes and 0.1 for electrons, against a measured 1.2 and 2.8 (Supardan and colleagues, 2019)."], "quench_ps": 13.8, "partly_crystallised": false, "strongest_bragg_peak_of_the_cations": 0.392, "barriers_ev": {"electrons": 1.852, "holes": 0.492}, "r2scan_gap_at_one_k_point_ev": 1.977, "largest_force_left_ev_angstrom": 0.626, "structure_from_learned_potential": {"lattice_angstrom": [[9.567, 5.524, 0.0], [-9.567, 5.524, 0.0], [0.0, 0.0, 47.492]], "sites_fractional": [["Ga", 0.001, 0.4966, 0.5916], ["Ga", 0.1733, 0.835, 0.5891], ["Ga", 0.999, 0.9994, 0.5903], ["Ga", 0.1707, 0.3331, 0.5889], ["Ga", 0.3364, 0.6672, 0.5895], ["Ga", 0.3344, 0.1613, 0.5903], ["Ga", 0.5087, 0.497, 0.5915], ["Ga", 0.6672, 0.8294, 0.5895], ["Ga", 0.4962, 0.9938, 0.5916], ["Ga", 0.6672, 0.3272, 0.5896], ["Ga", 0.8386, 0.6671, 0.5899], ["Ga", 0.8327, 0.1633, 0.5897], ["N", 0.1669, 0.663, 0.5772], ["N", 0.3372, 0.9991, 0.5758], ["N", 0.1668, 0.1645, 0.5773], ["N", 0.3421, 0.5018, 0.5779], ["N", 0.5009, 0.8311, 0.577], ["N", 0.5015, 0.3297, 0.5769], ["N", 0.6702, 0.6638, 0.5771], ["N", 0.8336, 0.9979, 0.5762], ["N", 0.664, 0.1601, 0.5776], ["N", 0.836, 0.4974, 0.5775], ["N", 0.0039, 0.8341, 0.5777], ["N", 0.0008, 0.3306, 0.5774], ["Ga", 0.1663, 0.6658, 0.5359], ["Ga", 0.3344, 0.0003, 0.5355], ["Ga", 0.1667, 0.166, 0.536], ["Ga", 0.3354, 0.5008, 0.5361], ["Ga", 0.5002, 0.8336, 0.5359], ["Ga", 0.5, 0.3329, 0.536], ["Ga", 0.6668, 0.666, 0.536], ["Ga", 0.8335, 0.9999, 0.5356], ["Ga", 0.6657, 0.1653, 0.5361], ["Ga", 0.834, 0.4996, 0.5361], ["Ga", 0.0005, 0.8336, 0.536], ["Ga", 0.9998, 0.3331, 0.536], ["N", 0.0, 0.5, 0.5226], ["N", 0.1667, 0.8333, 0.5226], ["N", 0.0, 0.0, 0.5226], ["N", 0.1667, 0.3333, 0.5226], ["N", 0.3333, 0.6667, 0.5226], ["N", 0.3333, 0.1667, 0.5226], ["N", 0.5, 0.5, 0.5226], ["N", 0.6667, 0.8333, 0.5226], ["N", 0.5, 0.0, 0.5226], ["N", 0.6667, 0.3333, 0.5226], ["N", 0.8333, 0.6667, 0.5226], ["N", 0.8333, 0.1667, 0.5226], ["Ga", 0.0, 0.5, 0.4814], ["Ga", 0.1667, 0.8333, 0.4814], ["Ga", 0.0, 0.0, 0.4814], ["Ga", 0.1667, 0.3333, 0.4814], ["Ga", 0.3333, 0.6667, 0.4814], ["Ga", 0.3333, 0.1667, 0.4814], ["Ga", 0.5, 0.5, 0.4814], ["Ga", 0.6667, 0.8333, 0.4814], ["Ga", 0.5, 0.0, 0.4814], ["Ga", 0.6667, 0.3333, 0.4814], ["Ga", 0.8333, 0.6667, 0.4814], ["Ga", 0.8333, 0.1667, 0.4814], ["N", 0.1667, 0.6667, 0.4679], ["N", 0.3333, 1.0, 0.4679], ["N", 0.1667, 0.1667, 0.4679], ["N", 0.3333, 0.5, 0.4679], ["N", 0.5, 0.8333, 0.4679], ["N", 0.5, 0.3333, 0.4679], ["N", 0.6667, 0.6667, 0.4679], ["N", 0.8333, 1.0, 0.4679], ["N", 0.6667, 0.1667, 0.4679], ["N", 0.8333, 0.5, 0.4679], ["N", 0.0, 0.8333, 0.4679], ["N", 1.0, 0.3333, 0.4679], ["Ga", 0.1667, 0.6667, 0.4267], ["Ga", 0.3333, 1.0, 0.4267], ["Ga", 0.1667, 0.1667, 0.4267], ["Ga", 0.3333, 0.5, 0.4267], ["Ga", 0.5, 0.8333, 0.4267], ["Ga", 0.5, 0.3333, 0.4267], ["Ga", 0.6667, 0.6667, 0.4267], ["Ga", 0.8333, 1.0, 0.4267], ["Ga", 0.6667, 0.1667, 0.4267], ["Ga", 0.8333, 0.5, 0.4267], ["Ga", 0.0, 0.8333, 0.4267], ["Ga", 1.0, 0.3333, 0.4267], ["N", 0.0, 0.5, 0.4132], ["N", 0.1667, 0.8333, 0.4132], ["N", 0.0, 0.0, 0.4132], ["N", 0.1667, 0.3333, 0.4132], ["N", 0.3333, 0.6667, 0.4132], ["N", 0.3333, 0.1667, 0.4132], ["N", 0.5, 0.5, 0.4132], ["N", 0.6667, 0.8333, 0.4132], ["N", 0.5, 0.0, 0.4132], ["N", 0.6667, 0.3333, 0.4132], ["N", 0.8333, 0.6667, 0.4132], ["N", 0.8333, 0.1667, 0.4132], ["Ga", 0.0, 0.5, 0.372], ["Ga", 0.1667, 0.8333, 0.372], ["Ga", 0.0, 0.0, 0.372], ["Ga", 0.1667, 0.3333, 0.372], ["Ga", 0.3333, 0.6667, 0.372], ["Ga", 0.3333, 0.1667, 0.372], ["Ga", 0.5, 0.5, 0.372], ["Ga", 0.6667, 0.8333, 0.372], ["Ga", 0.5, 0.0, 0.372], ["Ga", 0.6667, 0.3333, 0.372], ["Ga", 0.8333, 0.6667, 0.372], ["Ga", 0.8333, 0.1667, 0.372], ["N", 0.1667, 0.6667, 0.3586], ["N", 0.3333, 1.0, 0.3586], ["N", 0.1667, 0.1667, 0.3586], ["N", 0.3333, 0.5, 0.3586], ["N", 0.5, 0.8333, 0.3586], ["N", 0.5, 0.3333, 0.3586], ["N", 0.6667, 0.6667, 0.3586], ["N", 0.8333, 1.0, 0.3586], ["N", 0.6667, 0.1667, 0.3586], ["N", 0.8333, 0.5, 0.3586], ["N", 0.0, 0.8333, 0.3586], ["N", 1.0, 0.3333, 0.3586], ["H", 0.3333, 1.0, 0.3371], ["H", 0.1667, 0.1667, 0.3371], ["H", 0.3333, 0.5, 0.3371], ["H", 0.5, 0.8333, 0.3371], ["H", 0.6667, 0.6667, 0.3371], ["H", 0.6667, 0.1667, 0.3371], ["H", 0.8333, 0.5, 0.3371], ["H", 0.0, 0.8333, 0.3371], ["H", 1.0, 0.3333, 0.3371], ["Ga", 0.994, 0.4922, 0.0026], ["Ga", 0.1664, 0.836, 0.997], ["Ga", 0.0012, 0.0065, 1.0], ["Ga", 0.1681, 0.3417, 0.9982], ["Ga", 0.3364, 0.6683, 0.0094], ["Ga", 0.3329, 0.1702, 0.9992], ["Ga", 0.5041, 0.501, 0.0032], ["Ga", 0.6641, 0.8276, 0.0008], ["Ga", 0.496, 0.9986, 0.9967], ["Ga", 0.6607, 0.3294, 0.0025], ["Ga", 0.8355, 0.6697, 0.0037], ["Ga", 0.8312, 0.1627, 0.9965], ["N", 0.1647, 0.6649, 0.0126], ["N", 0.3316, 0.0011, 0.0121], ["N", 0.1696, 0.1752, 0.0127], ["N", 0.3365, 0.5011, 0.0148], ["N", 0.5012, 0.8374, 0.0143], ["N", 0.4978, 0.3319, 0.0149], ["N", 0.6682, 0.6665, 0.0155], ["N", 0.829, 0.9974, 0.013], ["N", 0.6644, 0.1634, 0.0119], ["N", 0.8298, 0.4972, 0.0148], ["N", 0.0039, 0.8381, 0.0134], ["N", 0.996, 0.3276, 0.0135], ["Ga", 0.1643, 0.6673, 0.0554], ["Ga", 0.3335, 0.0003, 0.0536], ["Ga", 0.1675, 0.1679, 0.0541], ["Ga", 0.3328, 0.4973, 0.0562], ["Ga", 0.503, 0.8371, 0.0557], ["Ga", 0.4992, 0.332, 0.0556], ["Ga", 0.667, 0.6673, 0.056], ["Ga", 0.8334, 0.0005, 0.0541], ["Ga", 0.667, 0.1653, 0.0538], ["Ga", 0.8323, 0.4992, 0.0557], ["Ga", 0.0018, 0.8354, 0.0546], ["Ga", 0.999, 0.3308, 0.0544], ["N", 0.0, 0.5, 0.0682], ["N", 0.1667, 0.8333, 0.0682], ["N", 0.0, 0.0, 0.0682], ["N", 0.1667, 0.3333, 0.0682], ["N", 0.3333, 0.6667, 0.0682], ["N", 0.3333, 0.1667, 0.0682], ["N", 0.5, 0.5, 0.0682], ["N", 0.6667, 0.8333, 0.0682], ["N", 0.5, 0.0, 0.0682], ["N", 0.6667, 0.3333, 0.0682], ["N", 0.8333, 0.6667, 0.0682], ["N", 0.8333, 0.1667, 0.0682], ["Ga", 0.0, 0.5, 0.1094], ["Ga", 0.1667, 0.8333, 0.1094], ["Ga", 0.0, 0.0, 0.1094], ["Ga", 0.1667, 0.3333, 0.1094], ["Ga", 0.3333, 0.6667, 0.1094], ["Ga", 0.3333, 0.1667, 0.1094], ["Ga", 0.5, 0.5, 0.1094], ["Ga", 0.6667, 0.8333, 0.1094], ["Ga", 0.5, 0.0, 0.1094], ["Ga", 0.6667, 0.3333, 0.1094], ["Ga", 0.8333, 0.6667, 0.1094], ["Ga", 0.8333, 0.1667, 0.1094], ["N", 0.1667, 0.6667, 0.1229], ["N", 0.3333, 1.0, 0.1229], ["N", 0.1667, 0.1667, 0.1229], ["N", 0.3333, 0.5, 0.1229], ["N", 0.5, 0.8333, 0.1229], ["N", 0.5, 0.3333, 0.1229], ["N", 0.6667, 0.6667, 0.1229], ["N", 0.8333, 1.0, 0.1229], ["N", 0.6667, 0.1667, 0.1229], ["N", 0.8333, 0.5, 0.1229], ["N", 0.0, 0.8333, 0.1229], ["N", 1.0, 0.3333, 0.1229], ["Ga", 0.1667, 0.6667, 0.1641], ["Ga", 0.3333, 1.0, 0.1641], ["Ga", 0.1667, 0.1667, 0.1641], ["Ga", 0.3333, 0.5, 0.1641], ["Ga", 0.5, 0.8333, 0.1641], ["Ga", 0.5, 0.3333, 0.1641], ["Ga", 0.6667, 0.6667, 0.1641], ["Ga", 0.8333, 1.0, 0.1641], ["Ga", 0.6667, 0.1667, 0.1641], ["Ga", 0.8333, 0.5, 0.1641], ["Ga", 0.0, 0.8333, 0.1641], ["Ga", 1.0, 0.3333, 0.1641], ["N", 0.0, 0.5, 0.1775], ["N", 0.1667, 0.8333, 0.1775], ["N", 0.0, 0.0, 0.1775], ["N", 0.1667, 0.3333, 0.1775], ["N", 0.3333, 0.6667, 0.1775], ["N", 0.3333, 0.1667, 0.1775], ["N", 0.5, 0.5, 0.1775], ["N", 0.6667, 0.8333, 0.1775], ["N", 0.5, 0.0, 0.1775], ["N", 0.6667, 0.3333, 0.1775], ["N", 0.8333, 0.6667, 0.1775], ["N", 0.8333, 0.1667, 0.1775], ["Ga", 0.0, 0.5, 0.2187], ["Ga", 0.1667, 0.8333, 0.2187], ["Ga", 0.0, 0.0, 0.2187], ["Ga", 0.1667, 0.3333, 0.2187], ["Ga", 0.3333, 0.6667, 0.2187], ["Ga", 0.3333, 0.1667, 0.2187], ["Ga", 0.5, 0.5, 0.2187], ["Ga", 0.6667, 0.8333, 0.2187], ["Ga", 0.5, 0.0, 0.2187], ["Ga", 0.6667, 0.3333, 0.2187], ["Ga", 0.8333, 0.6667, 0.2187], ["Ga", 0.8333, 0.1667, 0.2187], ["N", 0.1667, 0.6667, 0.2322], ["N", 0.3333, 1.0, 0.2322], ["N", 0.1667, 0.1667, 0.2322], ["N", 0.3333, 0.5, 0.2322], ["N", 0.5, 0.8333, 0.2322], ["N", 0.5, 0.3333, 0.2322], ["N", 0.6667, 0.6667, 0.2322], ["N", 0.8333, 1.0, 0.2322], ["N", 0.6667, 0.1667, 0.2322], ["N", 0.8333, 0.5, 0.2322], ["N", 0.0, 0.8333, 0.2322], ["N", 1.0, 0.3333, 0.2322], ["H", 0.3333, 1.0, 0.2537], ["H", 0.1667, 0.1667, 0.2537], ["H", 0.3333, 0.5, 0.2537], ["H", 0.5, 0.8333, 0.2537], ["H", 0.6667, 0.6667, 0.2537], ["H", 0.6667, 0.1667, 0.2537], ["H", 0.8333, 0.5, 0.2537], ["H", 0.0, 0.8333, 0.2537], ["H", 1.0, 0.3333, 0.2537], ["O", 0.9682, 0.9877, 0.6296], ["Pr", 0.0124, 0.5295, 0.7002], ["O", 0.5737, 0.3729, 0.8475], ["O", 0.8318, 0.5085, 0.9154], ["O", 0.1858, 0.782, 0.7879], ["O", 0.9692, 0.573, 0.7458], ["O", 0.5019, 0.4724, 0.6903], ["O", 0.2011, 0.3678, 0.6276], ["O", 0.0658, 0.3606, 0.7343], ["O", 0.3159, 0.6685, 0.6309], ["O", 0.9499, 0.5336, 0.8671], ["O", 0.6597, 0.3599, 0.9616], ["O", 0.8435, 0.2987, 0.7701], ["Ge", 0.5476, 0.6269, 0.9387], ["O", 0.805, 0.0687, 0.7461], ["Pr", 0.1077, 0.1657, 0.7805], ["O", 0.1326, 0.3628, 0.7966], ["O", 0.7767, 0.9971, 0.6765], ["Pr", 0.4722, 0.765, 0.8495], ["O", 0.5101, 0.2256, 0.6876], ["O", 0.6789, 0.7971, 0.8619], ["Pr", 0.6549, 0.9585, 0.9289], ["O", 0.5447, 0.1766, 0.7852], ["O", 0.476, 0.4468, 0.9149], ["Pr", 0.3205, 0.2821, 0.6591], ["Pr", 0.9643, 0.8577, 0.9309], ["Ge", 0.8133, 0.9844, 0.6414], ["O", 0.0082, 0.0123, 0.7387], ["O", 0.6871, 0.3347, 0.629], ["O", 0.4295, 0.6734, 0.9247], ["O", 0.195, 0.8499, 0.6274], ["Ge", 0.0764, 0.6856, 0.8159], ["Ge", 0.0465, 0.7187, 0.875], ["O", 0.6754, 0.8315, 0.6279], ["Ge", 0.5626, 0.6535, 0.7801], ["O", 0.0183, 0.4837, 0.6307], ["O", 0.5139, 0.738, 0.7113], ["Pr", 0.0379, 0.8524, 0.6633], ["O", 0.939, 0.082, 0.8164], ["Ge", 0.3161, 0.8238, 0.6487], ["O", 0.5123, 0.9601, 0.8938], ["Pr", 0.6912, 0.0631, 0.7942], ["O", 0.5661, 0.5065, 0.7973], ["Ge", 0.9144, 0.4243, 0.8976], ["O", 0.5652, 0.778, 0.803], ["O", 0.1101, 0.0923, 0.6795], ["Pr", 0.7465, 0.4376, 0.778], ["Pr", 0.0308, 0.2099, 0.929], ["O", 0.5126, 0.4908, 0.9643], ["Pr", 0.3048, 0.24, 0.8791], ["O", 0.1789, 0.403, 0.9619], ["Pr", 0.3389, 0.9933, 0.9226], ["O", 0.5048, 0.2322, 0.9124], ["O", 0.2482, 0.6732, 0.7252], ["Pr", 0.3404, 0.494, 0.7175], ["O", 0.1421, 0.5751, 0.8236], ["O", 0.4284, 0.8986, 0.6803], ["O", 0.1522, 0.7527, 0.9039], ["O", 0.922, 0.7704, 0.8792], ["Ge", 0.8253, 0.5031, 0.9522], ["O", 0.8427, 0.6512, 0.6295], ["O", 0.4356, 0.5152, 0.8499], ["O", 0.5424, 0.4809, 0.6306], ["Pr", 0.43, 0.1324, 0.7414], ["Ge", 0.4947, 0.3335, 0.9405], ["O", 0.621, 0.3883, 0.7357], ["Ge", 0.4613, 0.4069, 0.826], ["O", 0.2127, 0.9666, 0.7147], ["O", 0.8304, 0.1506, 0.9582], ["O", 0.5099, 0.9703, 0.8298], ["O", 0.78, 0.2205, 0.8308], ["Pr", 0.6003, 0.1628, 0.865], ["O", 0.9041, 0.6225, 0.8074], ["Pr", 0.6707, 0.5901, 0.8764], ["O", 0.8381, 0.6565, 0.9646], ["Ge", 0.4103, 0.8168, 0.7143], ["O", 0.1869, 0.4697, 0.6782], ["O", 0.3257, 0.1514, 0.628], ["O", 0.9179, 0.7766, 0.7041], ["O", 0.6236, 0.7792, 0.9637], ["Pr", 0.7655, 0.8647, 0.7184], ["Ge", 0.1732, 0.4979, 0.6429], ["Pr", 0.6469, 0.1327, 0.6662], ["O", 0.4859, 0.9752, 0.9588], ["O", 0.3547, 0.0835, 0.8627], ["Ge", 0.8804, 0.2458, 0.7373], ["O", 0.3106, 0.2475, 0.8196], ["Ge", 0.6036, 0.4, 0.7], ["O", 0.2278, 0.0398, 0.7732], ["Pr", 0.1675, 0.5492, 0.7718], ["O", 0.3632, 0.1957, 0.9605], ["O", 0.3955, 0.5656, 0.7643], ["Pr", 0.0144, 0.3262, 0.8379], ["Pr", 0.2085, 0.6202, 0.9407], ["O", 0.7525, 0.4884, 0.6772], ["O", 0.1656, 0.0589, 0.91], ["O", 0.2796, 0.2482, 0.7267], ["Pr", 0.0491, 0.8119, 0.7491], ["O", 0.7028, 0.6963, 0.9193], ["O", 0.1352, 0.8095, 0.8441], ["Pr", 0.9142, 0.9774, 0.8613], ["O", 0.0112, 0.0269, 0.9621], ["O", 0.4793, 0.953, 0.7383], ["Ge", 0.1471, 0.0845, 0.7146], ["O", 0.0805, 0.2158, 0.8725], ["O", 0.8141, 0.2792, 0.7061], ["Ge", 0.7022, 0.4931, 0.6415], ["O", 0.811, 0.248, 0.8936], ["O", 0.4749, 0.9655, 0.6306], ["O", 0.0732, 0.4496, 0.9095], ["O", 0.1633, 0.7218, 0.6717], ["O", 0.7078, 0.7125, 0.7584], ["O", 0.9664, 0.4875, 0.9634], ["Pr", 0.3381, 0.0289, 0.8142], ["O", 0.8703, 0.9967, 0.9087], ["O", 0.1654, 0.8187, 0.9588], ["O", 0.8118, 0.136, 0.6286]]}, "structure_after_r2scan": {"lattice_angstrom": [[9.567, 5.524, 0.0], [-9.567, 5.524, 0.0], [0.0, 0.0, 47.492]], "sites_fractional": [["Ga", 0.0026, 0.4972, 0.592], ["Ga", 0.1733, 0.8364, 0.5897], ["Ga", 0.9988, 0.9992, 0.5911], ["Ga", 0.1717, 0.3334, 0.5901], ["Ga", 0.3365, 0.668, 0.5905], ["Ga", 0.3378, 0.1637, 0.591], ["Ga", 0.5087, 0.4971, 0.5919], ["Ga", 0.667, 0.8297, 0.5898], ["Ga", 0.4961, 0.9942, 0.5919], ["Ga", 0.6674, 0.328, 0.5904], ["Ga", 0.8379, 0.6665, 0.5898], ["Ga", 0.833, 0.1641, 0.5898], ["N", 0.1679, 0.6645, 0.5775], ["N", 0.3372, 0.9998, 0.5759], ["N", 0.1677, 0.1648, 0.578], ["N", 0.342, 0.5025, 0.5783], ["N", 0.5006, 0.831, 0.5772], ["N", 0.5038, 0.3321, 0.5767], ["N", 0.67, 0.6642, 0.5771], ["N", 0.8341, 0.9983, 0.5764], ["N", 0.6642, 0.1612, 0.5777], ["N", 0.837, 0.4973, 0.5776], ["N", 0.0035, 0.8344, 0.5778], ["N", 0.0023, 0.331, 0.5775], ["Ga", 0.1665, 0.6661, 0.5363], ["Ga", 0.3345, 0.0005, 0.5358], ["Ga", 0.1668, 0.1661, 0.5366], ["Ga", 0.3354, 0.5009, 0.5365], ["Ga", 0.5, 0.8335, 0.5362], ["Ga", 0.5004, 0.3333, 0.5362], ["Ga", 0.6666, 0.6659, 0.5362], ["Ga", 0.8336, 0.9999, 0.5359], ["Ga", 0.6655, 0.1655, 0.5364], ["Ga", 0.834, 0.4994, 0.5364], ["Ga", 0.0006, 0.8338, 0.5363], ["Ga", 0.0002, 0.3332, 0.5363], ["N", 0.0, 0.5, 0.5226], ["N", 0.1667, 0.8333, 0.5226], ["N", 0.0, 0.0, 0.5226], ["N", 0.1667, 0.3333, 0.5226], ["N", 0.3333, 0.6667, 0.5226], ["N", 0.3333, 0.1667, 0.5226], ["N", 0.5, 0.5, 0.5226], ["N", 0.6667, 0.8333, 0.5226], ["N", 0.5, 0.0, 0.5226], ["N", 0.6667, 0.3333, 0.5226], ["N", 0.8333, 0.6667, 0.5226], ["N", 0.8333, 0.1667, 0.5226], ["Ga", 0.0, 0.5, 0.4814], ["Ga", 0.1667, 0.8333, 0.4814], ["Ga", 0.0, 0.0, 0.4814], ["Ga", 0.1667, 0.3333, 0.4814], ["Ga", 0.3333, 0.6667, 0.4814], ["Ga", 0.3333, 0.1667, 0.4814], ["Ga", 0.5, 0.5, 0.4814], ["Ga", 0.6667, 0.8333, 0.4814], ["Ga", 0.5, 0.0, 0.4814], ["Ga", 0.6667, 0.3333, 0.4814], ["Ga", 0.8333, 0.6667, 0.4814], ["Ga", 0.8333, 0.1667, 0.4814], ["N", 0.1667, 0.6667, 0.4679], ["N", 0.3333, 1.0, 0.4679], ["N", 0.1667, 0.1667, 0.4679], ["N", 0.3333, 0.5, 0.4679], ["N", 0.5, 0.8333, 0.4679], ["N", 0.5, 0.3333, 0.4679], ["N", 0.6667, 0.6667, 0.4679], ["N", 0.8333, 1.0, 0.4679], ["N", 0.6667, 0.1667, 0.4679], ["N", 0.8333, 0.5, 0.4679], ["N", 0.0, 0.8333, 0.4679], ["N", 1.0, 0.3333, 0.4679], ["Ga", 0.1667, 0.6667, 0.4267], ["Ga", 0.3333, 1.0, 0.4267], ["Ga", 0.1667, 0.1667, 0.4267], ["Ga", 0.3333, 0.5, 0.4267], ["Ga", 0.5, 0.8333, 0.4267], ["Ga", 0.5, 0.3333, 0.4267], ["Ga", 0.6667, 0.6667, 0.4267], ["Ga", 0.8333, 1.0, 0.4267], ["Ga", 0.6667, 0.1667, 0.4267], ["Ga", 0.8333, 0.5, 0.4267], ["Ga", 0.0, 0.8333, 0.4267], ["Ga", 1.0, 0.3333, 0.4267], ["N", 0.0, 0.5, 0.4132], ["N", 0.1667, 0.8333, 0.4132], ["N", 0.0, 0.0, 0.4132], ["N", 0.1667, 0.3333, 0.4132], ["N", 0.3333, 0.6667, 0.4132], ["N", 0.3333, 0.1667, 0.4132], ["N", 0.5, 0.5, 0.4132], ["N", 0.6667, 0.8333, 0.4132], ["N", 0.5, 0.0, 0.4132], ["N", 0.6667, 0.3333, 0.4132], ["N", 0.8333, 0.6667, 0.4132], ["N", 0.8333, 0.1667, 0.4132], ["Ga", 0.0, 0.5, 0.372], ["Ga", 0.1667, 0.8333, 0.372], ["Ga", 0.0, 0.0, 0.372], ["Ga", 0.1667, 0.3333, 0.372], ["Ga", 0.3333, 0.6667, 0.372], ["Ga", 0.3333, 0.1667, 0.372], ["Ga", 0.5, 0.5, 0.372], ["Ga", 0.6667, 0.8333, 0.372], ["Ga", 0.5, 0.0, 0.372], ["Ga", 0.6667, 0.3333, 0.372], ["Ga", 0.8333, 0.6667, 0.372], ["Ga", 0.8333, 0.1667, 0.372], ["N", 0.1667, 0.6667, 0.3586], ["N", 0.3333, 1.0, 0.3586], ["N", 0.1667, 0.1667, 0.3586], ["N", 0.3333, 0.5, 0.3586], ["N", 0.5, 0.8333, 0.3586], ["N", 0.5, 0.3333, 0.3586], ["N", 0.6667, 0.6667, 0.3586], ["N", 0.8333, 1.0, 0.3586], ["N", 0.6667, 0.1667, 0.3586], ["N", 0.8333, 0.5, 0.3586], ["N", 0.0, 0.8333, 0.3586], ["N", 1.0, 0.3333, 0.3586], ["H", 0.3333, 1.0, 0.3371], ["H", 0.1667, 0.1667, 0.3371], ["H", 0.3333, 0.5, 0.3371], ["H", 0.5, 0.8333, 0.3371], ["H", 0.6667, 0.6667, 0.3371], ["H", 0.6667, 0.1667, 0.3371], ["H", 0.8333, 0.5, 0.3371], ["H", 0.0, 0.8333, 0.3371], ["H", 1.0, 0.3333, 0.3371], ["Ga", 0.9935, 0.4945, 0.0018], ["Ga", 0.1666, 0.8398, 0.9962], ["Ga", 0.0006, 0.0101, 0.9995], ["Ga", 0.1675, 0.3455, 0.9972], ["Ga", 0.3367, 0.6706, 0.0083], ["Ga", 0.333, 0.1734, 0.9986], ["Ga", 0.5035, 0.5033, 0.003], ["Ga", 0.662, 0.8301, 0.0006], ["Ga", 0.4947, 0.0014, 0.9956], ["Ga", 0.661, 0.333, 0.0018], ["Ga", 0.836, 0.6737, 0.0031], ["Ga", 0.8289, 0.164, 0.9953], ["N", 0.1645, 0.6674, 0.0121], ["N", 0.3314, 0.0042, 0.0118], ["N", 0.1699, 0.1787, 0.0124], ["N", 0.3362, 0.5033, 0.0147], ["N", 0.4997, 0.8409, 0.0143], ["N", 0.4982, 0.3345, 0.0147], ["N", 0.6683, 0.6691, 0.0153], ["N", 0.8278, 0.9997, 0.0128], ["N", 0.6633, 0.1663, 0.0115], ["N", 0.8299, 0.5008, 0.0145], ["N", 0.0042, 0.8415, 0.0132], ["N", 0.9945, 0.3293, 0.013], ["Ga", 0.1644, 0.6675, 0.0549], ["Ga", 0.3336, 0.0008, 0.0531], ["Ga", 0.1677, 0.1686, 0.0536], ["Ga", 0.3327, 0.4977, 0.0557], ["Ga", 0.5025, 0.8373, 0.0553], ["Ga", 0.4992, 0.3322, 0.0552], ["Ga", 0.6672, 0.6675, 0.0556], ["Ga", 0.8332, 0.0009, 0.0538], ["Ga", 0.6668, 0.1655, 0.0532], ["Ga", 0.8322, 0.4996, 0.0553], ["Ga", 0.0019, 0.8359, 0.0542], ["Ga", 0.9987, 0.3308, 0.0539], ["N", 0.0, 0.5, 0.0682], ["N", 0.1667, 0.8333, 0.0682], ["N", 0.0, 0.0, 0.0682], ["N", 0.1667, 0.3333, 0.0682], ["N", 0.3333, 0.6667, 0.0682], ["N", 0.3333, 0.1667, 0.0682], ["N", 0.5, 0.5, 0.0682], ["N", 0.6667, 0.8333, 0.0682], ["N", 0.5, 0.0, 0.0682], ["N", 0.6667, 0.3333, 0.0682], ["N", 0.8333, 0.6667, 0.0682], ["N", 0.8333, 0.1667, 0.0682], ["Ga", 0.0, 0.5, 0.1094], ["Ga", 0.1667, 0.8333, 0.1094], ["Ga", 0.0, 0.0, 0.1094], ["Ga", 0.1667, 0.3333, 0.1094], ["Ga", 0.3333, 0.6667, 0.1094], ["Ga", 0.3333, 0.1667, 0.1094], ["Ga", 0.5, 0.5, 0.1094], ["Ga", 0.6667, 0.8333, 0.1094], ["Ga", 0.5, 0.0, 0.1094], ["Ga", 0.6667, 0.3333, 0.1094], ["Ga", 0.8333, 0.6667, 0.1094], ["Ga", 0.8333, 0.1667, 0.1094], ["N", 0.1667, 0.6667, 0.1229], ["N", 0.3333, 1.0, 0.1229], ["N", 0.1667, 0.1667, 0.1229], ["N", 0.3333, 0.5, 0.1229], ["N", 0.5, 0.8333, 0.1229], ["N", 0.5, 0.3333, 0.1229], ["N", 0.6667, 0.6667, 0.1229], ["N", 0.8333, 1.0, 0.1229], ["N", 0.6667, 0.1667, 0.1229], ["N", 0.8333, 0.5, 0.1229], ["N", 0.0, 0.8333, 0.1229], ["N", 1.0, 0.3333, 0.1229], ["Ga", 0.1667, 0.6667, 0.1641], ["Ga", 0.3333, 1.0, 0.1641], ["Ga", 0.1667, 0.1667, 0.1641], ["Ga", 0.3333, 0.5, 0.1641], ["Ga", 0.5, 0.8333, 0.1641], ["Ga", 0.5, 0.3333, 0.1641], ["Ga", 0.6667, 0.6667, 0.1641], ["Ga", 0.8333, 1.0, 0.1641], ["Ga", 0.6667, 0.1667, 0.1641], ["Ga", 0.8333, 0.5, 0.1641], ["Ga", 0.0, 0.8333, 0.1641], ["Ga", 1.0, 0.3333, 0.1641], ["N", 0.0, 0.5, 0.1775], ["N", 0.1667, 0.8333, 0.1775], ["N", 0.0, 0.0, 0.1775], ["N", 0.1667, 0.3333, 0.1775], ["N", 0.3333, 0.6667, 0.1775], ["N", 0.3333, 0.1667, 0.1775], ["N", 0.5, 0.5, 0.1775], ["N", 0.6667, 0.8333, 0.1775], ["N", 0.5, 0.0, 0.1775], ["N", 0.6667, 0.3333, 0.1775], ["N", 0.8333, 0.6667, 0.1775], ["N", 0.8333, 0.1667, 0.1775], ["Ga", 0.0, 0.5, 0.2187], ["Ga", 0.1667, 0.8333, 0.2187], ["Ga", 0.0, 0.0, 0.2187], ["Ga", 0.1667, 0.3333, 0.2187], ["Ga", 0.3333, 0.6667, 0.2187], ["Ga", 0.3333, 0.1667, 0.2187], ["Ga", 0.5, 0.5, 0.2187], ["Ga", 0.6667, 0.8333, 0.2187], ["Ga", 0.5, 0.0, 0.2187], ["Ga", 0.6667, 0.3333, 0.2187], ["Ga", 0.8333, 0.6667, 0.2187], ["Ga", 0.8333, 0.1667, 0.2187], ["N", 0.1667, 0.6667, 0.2322], ["N", 0.3333, 1.0, 0.2322], ["N", 0.1667, 0.1667, 0.2322], ["N", 0.3333, 0.5, 0.2322], ["N", 0.5, 0.8333, 0.2322], ["N", 0.5, 0.3333, 0.2322], ["N", 0.6667, 0.6667, 0.2322], ["N", 0.8333, 1.0, 0.2322], ["N", 0.6667, 0.1667, 0.2322], ["N", 0.8333, 0.5, 0.2322], ["N", 0.0, 0.8333, 0.2322], ["N", 1.0, 0.3333, 0.2322], ["H", 0.3333, 1.0, 0.2537], ["H", 0.1667, 0.1667, 0.2537], ["H", 0.3333, 0.5, 0.2537], ["H", 0.5, 0.8333, 0.2537], ["H", 0.6667, 0.6667, 0.2537], ["H", 0.6667, 0.1667, 0.2537], ["H", 0.8333, 0.5, 0.2537], ["H", 0.0, 0.8333, 0.2537], ["H", 1.0, 0.3333, 0.2537], ["O", 0.9645, 0.9841, 0.6303], ["Pr", 0.0232, 0.5385, 0.704], ["O", 0.5699, 0.3981, 0.8496], ["O", 0.8244, 0.5158, 0.9147], ["O", 0.1987, 0.8043, 0.7878], ["O", 0.9927, 0.5921, 0.7483], ["O", 0.5038, 0.4781, 0.6897], ["O", 0.2038, 0.3676, 0.6288], ["O", 0.0522, 0.3682, 0.7365], ["O", 0.3134, 0.6694, 0.6317], ["O", 0.9465, 0.5507, 0.8659], ["O", 0.66, 0.3686, 0.9613], ["O", 0.7828, 0.2824, 0.7633], ["Ge", 0.5372, 0.6303, 0.9389], ["O", 0.8163, 0.0784, 0.7485], ["Pr", 0.0382, 0.1529, 0.7782], ["O", 0.1131, 0.3653, 0.7961], ["O", 0.7763, 0.0029, 0.6765], ["Pr", 0.4697, 0.7963, 0.8513], ["O", 0.5239, 0.2373, 0.6897], ["O", 0.6747, 0.8241, 0.8643], ["Pr", 0.643, 0.9528, 0.9277], ["O", 0.509, 0.1849, 0.7864], ["O", 0.4738, 0.4579, 0.9148], ["Pr", 0.3231, 0.2832, 0.661], ["Pr", 0.9598, 0.8684, 0.9297], ["Ge", 0.8104, 0.9852, 0.6417], ["O", 0.0082, 0.0316, 0.7338], ["O", 0.689, 0.3368, 0.6298], ["O", 0.4208, 0.6796, 0.9246], ["O", 0.193, 0.8551, 0.6278], ["Ge", 0.0731, 0.7067, 0.8135], ["Ge", 0.04, 0.7338, 0.874], ["O", 0.6735, 0.8316, 0.628], ["Ge", 0.5698, 0.6805, 0.7816], ["O", 0.0207, 0.4824, 0.6307], ["O", 0.5219, 0.7441, 0.7097], ["Pr", 0.0161, 0.8297, 0.6629], ["O", 0.8812, 0.0981, 0.818], ["Ge", 0.3128, 0.8272, 0.6493], ["O", 0.5038, 0.9653, 0.8923], ["Pr", 0.6707, 0.0736, 0.7939], ["O", 0.5699, 0.5325, 0.7997], ["Ge", 0.9075, 0.4364, 0.8954], ["O", 0.5579, 0.8007, 0.8035], ["O", 0.14, 0.0663, 0.6781], ["Pr", 0.7265, 0.4253, 0.7873], ["Pr", 0.025, 0.2159, 0.9281], ["O", 0.5091, 0.4943, 0.9642], ["Pr", 0.299, 0.2609, 0.879], ["O", 0.1766, 0.412, 0.9616], ["Pr", 0.3358, 0.0066, 0.9204], ["O", 0.5047, 0.2438, 0.9114], ["O", 0.262, 0.6749, 0.7244], ["Pr", 0.3481, 0.5017, 0.7186], ["O", 0.1149, 0.5783, 0.8208], ["O", 0.4269, 0.9049, 0.6804], ["O", 0.1421, 0.7682, 0.9036], ["O", 0.9156, 0.7864, 0.8781], ["Ge", 0.8244, 0.5121, 0.9514], ["O", 0.8401, 0.65, 0.6292], ["O", 0.4348, 0.546, 0.8514], ["O", 0.5426, 0.4834, 0.6308], ["Pr", 0.4463, 0.1463, 0.74], ["Ge", 0.4941, 0.3415, 0.94], ["O", 0.621, 0.4076, 0.7379], ["Ge", 0.4576, 0.4346, 0.8279], ["O", 0.2198, 0.9665, 0.7266], ["O", 0.8218, 0.1518, 0.9571], ["O", 0.5048, 0.9988, 0.8304], ["O", 0.7611, 0.2844, 0.8226], ["Pr", 0.5884, 0.1849, 0.8632], ["O", 0.9057, 0.6598, 0.8028], ["Pr", 0.6616, 0.6153, 0.8768], ["O", 0.8415, 0.6674, 0.9639], ["Ge", 0.42, 0.8241, 0.7141], ["O", 0.1888, 0.4689, 0.6795], ["O", 0.3518, 0.1681, 0.6282], ["O", 0.9122, 0.7827, 0.706], ["O", 0.604, 0.7793, 0.9645], ["Pr", 0.7679, 0.8772, 0.7185], ["Ge", 0.174, 0.4975, 0.6443], ["Pr", 0.6458, 0.1362, 0.6658], ["O", 0.4812, 0.981, 0.9576], ["O", 0.3423, 0.094, 0.8645], ["Ge", 0.8661, 0.2477, 0.7357], ["O", 0.3086, 0.2727, 0.8246], ["Ge", 0.6098, 0.4138, 0.7018], ["O", 0.1408, 0.0219, 0.7844], ["Pr", 0.1781, 0.5691, 0.7723], ["O", 0.3647, 0.2001, 0.96], ["O", 0.4072, 0.5863, 0.7642], ["Pr", 0.991, 0.3376, 0.8363], ["Pr", 0.1989, 0.6291, 0.9394], ["O", 0.7572, 0.5004, 0.678], ["O", 0.1597, 0.0795, 0.9109], ["O", 0.2906, 0.2504, 0.7216], ["Pr", 0.0129, 0.811, 0.7555], ["O", 0.6977, 0.712, 0.9209], ["O", 0.1322, 0.8213, 0.8435], ["Pr", 0.9087, 0.9965, 0.8614], ["O", 0.0073, 0.0347, 0.9621], ["O", 0.5017, 0.969, 0.7362], ["Ge", 0.1575, 0.0767, 0.7147], ["O", 0.071, 0.2312, 0.8722], ["O", 0.817, 0.279, 0.7025], ["Ge", 0.6999, 0.4933, 0.6425], ["O", 0.8079, 0.2644, 0.8865], ["O", 0.4734, 0.9642, 0.6304], ["O", 0.0613, 0.4566, 0.909], ["O", 0.1589, 0.724, 0.6719], ["O", 0.7234, 0.7524, 0.7618], ["O", 0.9643, 0.4946, 0.9629], ["Pr", 0.3133, 0.0486, 0.8153], ["O", 0.8636, 0.0042, 0.9087], ["O", 0.165, 0.8245, 0.958], ["O", 0.81, 0.1363, 0.6283]]}, "definitions": "The barrier for holes is the channel's valence edge less the insulator's, and that for electrons is the insulator's conduction edge less the channel's. By our own rule, the glass's valence edge passes over one filled level for every 20 anions, which in oxides usually puts it 0.2 to 0.7 eV under the highest, and with nitrogen can put it further. Its conduction edge passes over up to as many empty levels that are spread over fewer than ten atoms.", "run_times": ["r²SCAN and HSE06 on the channel's crystal in our DFT code (4 atoms): 11 s on 16 vCPUs (Intel Xeon).", "melt, quench and vibrations of the glass with PET-MAD, 6 runs (100 atoms): 1,585 to 2,849 s each on 4 vCPUs (AMD EPYC).", "r²SCAN relaxation of the glass in our DFT code, 6 runs (100 atoms): 306 to 564 s each on 16 vCPUs (Intel Xeon).", "levels of the glass in our DFT code, once with HSE06 and twice with dielectric-dependent PBE0, 6 runs (100 atoms): 336 to 656 s each on 16 vCPUs (Intel Xeon).", "melt and quench of the insulator on the channel with PET-MAD, 10 runs (285 atoms): 837 to 1,664 s each on 16 vCPUs (AMD EPYC, Intel Xeon).", "r²SCAN relaxation of the stack in our DFT code, 10 runs (375 atoms): 678 to 1,646 s each on 16 vCPUs (Intel Xeon)."]}